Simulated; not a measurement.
{"formula": "Hf3V4P4", "space_group": "Immm", "property": "plasma frequency and Fermi velocity", "method": {"name": "r²SCAN", "program": "The DFT code and BoltzTraP2 26.3.1", "known_error": "In our tests on 28 metals, its plasma frequencies missed the measured ones by 13% in the median and were mostly too high, most of all in the magnets Fe and FeSn, at 1.7 and 2.6 times the measured."}, "notes": ["BoltzTraP2 interpolated the bands from 1483 irreducible k-points. The sums over the Fermi surface are at 300 K, without spin–orbit coupling. The plasma frequency is Drude's, unscreened. All electrons are taken to have one mean free path λ, which isn't calculated. Correlations that make electrons heavier are left out."], "structure": {"cell": {"a": 3.445, "b": 7.281, "c": 12.925}, "sites": [["Hf", "2a", 0, 0, 0], ["Hf", "4j", 0.5, 0, 0.3849], ["V", "8l", 0, 0.3024, 0.3231], ["P", "4h", 0, 0.2071, 0.5], ["P", "4i", 0, 0, 0.231]], "relaxed_in": "r²SCAN", "starting_structure": "a calculated one from the Alexandria database"}, "values": {"plasma_frequency_eV": 2.44, "rms_fermi_velocity_1e5_m_per_s": 2.37, "resistivity_times_mean_free_path_1e-16_ohm_m2": 21.4, "lowest_plasma_frequency_eV": 2.22, "highest_plasma_frequency_eV": 2.82, "resistivity_times_mean_free_path_along_best_axis_1e-16_ohm_m2": 15.8, "resistivity_times_mean_free_path_along_worst_axis_1e-16_ohm_m2": 27.1}, "ground_state": {"method": "r²SCAN", "program": "dft", "energy_above_hull_meV_per_atom": 90, "magnetic_order": "none"}, "notes_on_the_results": {"notes": ["The plasma frequency is 2.82 eV along b, 2.23 along c and 2.22 along a, with a root mean square of 2.44. On their own k-mesh, these sums have 0.60 states per eV and atom at the Fermi level.", "The resistivity times λ is 15.8 × 10⁻¹⁶ Ω m² along b, 25.3 along a and 27.1 along c, with a harmonic mean of 21.4."]}, "run_times": {"this_property": ["r²SCAN single point with band energies, 7 runs (11 atoms, 288 k-points): from 11 s (bands at 249 k-points) to 57 s (bands at 1,483 k-points) on 16 vCPUs, summing to 3.0 min.", "BoltzTraP2, band interpolation and Boltzmann transport, 4 runs (11 atoms, 8 bands): from 5 s (98 irreducible k-points) to 14 s (1,483 irreducible k-points) on 4 vCPUs (AMD EPYC), summing to 29 s.", "Together these used 50 vCPU-minutes."]}}